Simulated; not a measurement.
{"material": "amorphous Al₀.₉La₀.₁O₁.₅ on 4H-SiC", "family": "amorphous insulators on GaN and silicon carbide", "design": {"channel": "4H-SiC", "host": "Al", "guest": "La", "share": 0.1, "nitrogen": 0}, "what": "one periodic stack of amorphous Al₀.₉La₀.₁O₁.₅ and 4H-SiC(0001), with two interfaces", "formula": "Al40La4C120H24O78Si120", "method": "Quenched from the melt with the learned potential PET-MAD, and partly relaxed in r²SCAN with the channel's inner planes held. The barriers use this stack's line-up, HSE06 edges for the channel, and dielectric-dependent PBE0 edges for the vibrating glass. The channel is two mirrored halves, whose backs are capped with hydrogen and face each other across a gap.", "check_against_measurements": {"summary": "Barriers for holes were compared with 18 photoemission values from three groups, mostly of simple oxides on GaN. A change of insulator within one group's values was 0.63 eV off, against 1.03 eV for predicting no change, but among the metal oxides alone it was hardly better than predicting no change. Barriers for electrons failed the same check (1.6 eV off, no better than no change), and oxynitrides, the interface's own dipole and the other properties are unchecked.", "properties": {"barrier for holes": {"bar": "missed, with an error in a change of 0.63 eV, where 0.5 was allowed and predicting no change gives 1.03", "least_change_taken_as_resolved": "0.65 eV"}}, "failed": {"barrier for electrons": "an error in a change of 1.63 eV, against a bar of 0.50 and 1.60 for predicting no change"}}, "known_limit": "Against 12 measured cases on GaN and SiC, ten of this method's conduction edges were within about 0.8 eV, as often high as low. MgO's was about 3 eV too low, and that of an oxide of Al and Ti 1.5 eV too high. So a change in the barrier for electrons between insulators was no better than predicting none.", "caveats": ["By our own rule, a cell is partly crystallised if its cations' strongest Bragg peak is over half a perfect crystal's. Glassy ones have 0.15 to 0.4 of it, and some lie between.", "The hybrid's gaps of these glasses can miss those of real films by about 2 eV either way. Silica's is 9.9 eV against a measured 8.9 (Afanas'ev and Stesmans, 2000), and MgO's barriers on GaN are 2.3 eV for holes and 0.1 for electrons, against a measured 1.2 and 2.8 (Supardan and colleagues, 2019)."], "against_photoemission": "This very pair wasn't compared. In the check's Al₂O₃ on 4H-SiC, the insulator's conduction edge over the channel's valence edge is 0.82 eV below one group's measured value, and the barrier for holes is 0.71 eV above one group's measured value. This design may miss by another amount.", "quench_ps": 13.8, "partly_crystallised": false, "strongest_bragg_peak_of_the_cations": 0.225, "barriers_ev": {"electrons": 1.838, "holes": 2.087}, "r2scan_gap_at_one_k_point_ev": 2.854, "largest_force_left_ev_angstrom": 0.084, "structure_from_learned_potential": {"lattice_angstrom": [[9.228, 5.328, 0.0], [-9.228, 5.328, 0.0], [0.0, 0.0, 44.33]], "sites_fractional": [["Si", 0.9989, 0.5022, 0.6196], ["Si", 0.1747, 0.8428, 0.6208], ["Si", 0.9972, 0.0011, 0.6186], ["Si", 0.1723, 0.3429, 0.6211], ["Si", 0.333, 0.667, 0.617], ["Si", 0.3377, 0.1676, 0.617], ["Si", 0.4995, 0.506, 0.616], ["Si", 0.6678, 0.8386, 0.6165], ["Si", 0.5028, 0.002, 0.6161], ["Si", 0.6672, 0.3409, 0.6183], ["Si", 0.8359, 0.6716, 0.6161], ["Si", 0.8371, 0.1712, 0.6194], ["C", 0.1661, 0.6705, 0.6057], ["C", 0.3364, 0.0026, 0.6031], ["C", 0.1683, 0.1707, 0.6065], ["C", 0.333, 0.5024, 0.603], ["C", 0.5007, 0.8347, 0.603], ["C", 0.5015, 0.338, 0.6034], ["C", 0.669, 0.6719, 0.6034], ["C", 0.8334, 0.0041, 0.6033], ["C", 0.6693, 0.1735, 0.6052], ["C", 0.8339, 0.5031, 0.604], ["C", 0.005, 0.8374, 0.6046], ["C", 0.0041, 0.3384, 0.6053], ["Si", 0.166, 0.6673, 0.5622], ["Si", 0.3332, 0.9999, 0.561], ["Si", 0.1665, 0.1677, 0.5623], ["Si", 0.3323, 0.4997, 0.5609], ["Si", 0.5001, 0.8333, 0.5607], ["Si", 0.5003, 0.3337, 0.561], ["Si", 0.6671, 0.6678, 0.5607], ["Si", 0.8334, 0.0009, 0.5612], ["Si", 0.6674, 0.1684, 0.5617], ["Si", 0.8334, 0.5001, 0.5612], ["Si", 0.0015, 0.8342, 0.5616], ["Si", 0.0013, 0.3344, 0.5622], ["C", 0.1667, 0.5, 0.5473], ["C", 0.3333, 0.8333, 0.5473], ["C", 0.1667, 1.0, 0.5473], ["C", 0.3333, 0.3333, 0.5473], ["C", 0.5, 0.6667, 0.5473], ["C", 0.5, 0.1667, 0.5473], ["C", 0.6667, 0.5, 0.5473], ["C", 0.8333, 0.8333, 0.5473], ["C", 0.6667, 1.0, 0.5473], ["C", 0.8333, 0.3333, 0.5473], ["C", 0.0, 0.6667, 0.5473], ["C", 0.0, 0.1667, 0.5473], ["Si", 0.1667, 0.5, 0.5046], ["Si", 0.3333, 0.8333, 0.5046], ["Si", 0.1667, 1.0, 0.5046], ["Si", 0.3333, 0.3333, 0.5046], ["Si", 0.5, 0.6667, 0.5046], ["Si", 0.5, 0.1667, 0.5046], ["Si", 0.6667, 0.5, 0.5046], ["Si", 0.8333, 0.8333, 0.5046], ["Si", 0.6667, 1.0, 0.5046], ["Si", 0.8333, 0.3333, 0.5046], ["Si", 0.0, 0.6667, 0.5046], ["Si", 0.0, 0.1667, 0.5046], ["C", 0.1667, 0.6667, 0.4904], ["C", 0.3333, 0.0, 0.4904], ["C", 0.1667, 0.1667, 0.4904], ["C", 0.3333, 0.5, 0.4904], ["C", 0.5, 0.8333, 0.4904], ["C", 0.5, 0.3333, 0.4904], ["C", 0.6667, 0.6667, 0.4904], ["C", 0.8333, 0.0, 0.4904], ["C", 0.6667, 0.1667, 0.4904], ["C", 0.8333, 0.5, 0.4904], ["C", 0.0, 0.8333, 0.4904], ["C", 0.0, 0.3333, 0.4904], ["Si", 0.1667, 0.6667, 0.4478], ["Si", 0.3333, 0.0, 0.4478], ["Si", 0.1667, 0.1667, 0.4478], ["Si", 0.3333, 0.5, 0.4478], ["Si", 0.5, 0.8333, 0.4478], ["Si", 0.5, 0.3333, 0.4478], ["Si", 0.6667, 0.6667, 0.4478], ["Si", 0.8333, 0.0, 0.4478], ["Si", 0.6667, 0.1667, 0.4478], ["Si", 0.8333, 0.5, 0.4478], ["Si", 0.0, 0.8333, 0.4478], ["Si", 0.0, 0.3333, 0.4478], ["C", 1.0, 0.5, 0.4337], ["C", 0.1667, 0.8333, 0.4337], ["C", 0.0, 0.0, 0.4337], ["C", 0.1667, 0.3333, 0.4337], ["C", 0.3333, 0.6667, 0.4337], ["C", 0.3333, 0.1667, 0.4337], ["C", 0.5, 0.5, 0.4337], ["C", 0.6667, 0.8333, 0.4337], ["C", 0.5, 1.0, 0.4337], ["C", 0.6667, 0.3333, 0.4337], ["C", 0.8333, 0.6667, 0.4337], ["C", 0.8333, 0.1667, 0.4337], ["Si", 1.0, 0.5, 0.391], ["Si", 0.1667, 0.8333, 0.391], ["Si", 0.0, 0.0, 0.391], ["Si", 0.1667, 0.3333, 0.391], ["Si", 0.3333, 0.6667, 0.391], ["Si", 0.3333, 0.1667, 0.391], ["Si", 0.5, 0.5, 0.391], ["Si", 0.6667, 0.8333, 0.391], ["Si", 0.5, 1.0, 0.391], ["Si", 0.6667, 0.3333, 0.391], ["Si", 0.8333, 0.6667, 0.391], ["Si", 0.8333, 0.1667, 0.391], ["C", 0.1667, 0.6667, 0.3768], ["C", 0.3333, 0.0, 0.3768], ["C", 0.1667, 0.1667, 0.3768], ["C", 0.3333, 0.5, 0.3768], ["C", 0.5, 0.8333, 0.3768], ["C", 0.5, 0.3333, 0.3768], ["C", 0.6667, 0.6667, 0.3768], ["C", 0.8333, 0.0, 0.3768], ["C", 0.6667, 0.1667, 0.3768], ["C", 0.8333, 0.5, 0.3768], ["C", 0.0, 0.8333, 0.3768], ["C", 0.0, 0.3333, 0.3768], ["H", 0.1667, 0.6667, 0.3526], ["H", 0.3333, 0.0, 0.3526], ["H", 0.1667, 0.1667, 0.3526], ["H", 0.3333, 0.5, 0.3526], ["H", 0.5, 0.8333, 0.3526], ["H", 0.5, 0.3333, 0.3526], ["H", 0.6667, 0.6667, 0.3526], ["H", 0.8333, 0.0, 0.3526], ["H", 0.6667, 0.1667, 0.3526], ["H", 0.8333, 0.5, 0.3526], ["H", 0.0, 0.8333, 0.3526], ["H", 0.0, 0.3333, 0.3526], ["Si", 0.9968, 0.499, 0.0004], ["Si", 0.1669, 0.8354, 0.9974], ["Si", 0.0031, 0.0047, 0.0001], ["Si", 0.1659, 0.3338, 0.9996], ["Si", 0.3277, 0.6628, 0.0004], ["Si", 0.3349, 0.1708, 0.9999], ["Si", 0.5063, 0.5072, 0.9979], ["Si", 0.6608, 0.8346, 0.9999], ["Si", 0.4993, 0.0034, 0.0026], ["Si", 0.6639, 0.3327, 0.0018], ["Si", 0.8353, 0.6755, 0.0004], ["Si", 0.8288, 0.1634, 0.9992], ["C", 0.1637, 0.6682, 0.0132], ["C", 0.3303, 0.0011, 0.0137], ["C", 0.1681, 0.17, 0.0139], ["C", 0.3349, 0.4995, 0.0133], ["C", 0.4945, 0.8325, 0.0146], ["C", 0.4998, 0.3375, 0.0139], ["C", 0.6675, 0.6713, 0.0141], ["C", 0.8327, 0.9993, 0.0134], ["C", 0.6672, 0.1683, 0.0157], ["C", 0.8318, 0.5034, 0.0134], ["C", 0.004, 0.8377, 0.0136], ["C", 0.9982, 0.3322, 0.0136], ["Si", 0.1663, 0.6675, 0.0565], ["Si", 0.332, 0.9997, 0.0568], ["Si", 0.1671, 0.1675, 0.0568], ["Si", 0.334, 0.4997, 0.0564], ["Si", 0.4989, 0.8328, 0.0571], ["Si", 0.4997, 0.3344, 0.0567], ["Si", 0.6667, 0.6674, 0.0567], ["Si", 0.8332, 0.9997, 0.0565], ["Si", 0.6672, 0.167, 0.0575], ["Si", 0.8331, 0.5006, 0.0567], ["Si", 0.0011, 0.8342, 0.0567], ["Si", 0.9996, 0.3328, 0.0566], ["C", 0.1667, 0.5, 0.0709], ["C", 0.3333, 0.8333, 0.0709], ["C", 0.1667, 1.0, 0.0709], ["C", 0.3333, 0.3333, 0.0709], ["C", 0.5, 0.6667, 0.0709], ["C", 0.5, 0.1667, 0.0709], ["C", 0.6667, 0.5, 0.0709], ["C", 0.8333, 0.8333, 0.0709], ["C", 0.6667, 1.0, 0.0709], ["C", 0.8333, 0.3333, 0.0709], ["C", 0.0, 0.6667, 0.0709], ["C", 0.0, 0.1667, 0.0709], ["Si", 0.1667, 0.5, 0.1136], ["Si", 0.3333, 0.8333, 0.1136], ["Si", 0.1667, 1.0, 0.1136], ["Si", 0.3333, 0.3333, 0.1136], ["Si", 0.5, 0.6667, 0.1136], ["Si", 0.5, 0.1667, 0.1136], ["Si", 0.6667, 0.5, 0.1136], ["Si", 0.8333, 0.8333, 0.1136], ["Si", 0.6667, 1.0, 0.1136], ["Si", 0.8333, 0.3333, 0.1136], ["Si", 0.0, 0.6667, 0.1136], ["Si", 0.0, 0.1667, 0.1136], ["C", 0.1667, 0.6667, 0.1278], ["C", 0.3333, 0.0, 0.1278], ["C", 0.1667, 0.1667, 0.1278], ["C", 0.3333, 0.5, 0.1278], ["C", 0.5, 0.8333, 0.1278], ["C", 0.5, 0.3333, 0.1278], ["C", 0.6667, 0.6667, 0.1278], ["C", 0.8333, 0.0, 0.1278], ["C", 0.6667, 0.1667, 0.1278], ["C", 0.8333, 0.5, 0.1278], ["C", 0.0, 0.8333, 0.1278], ["C", 0.0, 0.3333, 0.1278], ["Si", 0.1667, 0.6667, 0.1704], ["Si", 0.3333, 0.0, 0.1704], ["Si", 0.1667, 0.1667, 0.1704], ["Si", 0.3333, 0.5, 0.1704], ["Si", 0.5, 0.8333, 0.1704], ["Si", 0.5, 0.3333, 0.1704], ["Si", 0.6667, 0.6667, 0.1704], ["Si", 0.8333, 0.0, 0.1704], ["Si", 0.6667, 0.1667, 0.1704], ["Si", 0.8333, 0.5, 0.1704], ["Si", 0.0, 0.8333, 0.1704], ["Si", 0.0, 0.3333, 0.1704], ["C", 1.0, 0.5, 0.1845], ["C", 0.1667, 0.8333, 0.1845], ["C", 0.0, 0.0, 0.1845], ["C", 0.1667, 0.3333, 0.1845], ["C", 0.3333, 0.6667, 0.1845], ["C", 0.3333, 0.1667, 0.1845], ["C", 0.5, 0.5, 0.1845], ["C", 0.6667, 0.8333, 0.1845], ["C", 0.5, 1.0, 0.1845], ["C", 0.6667, 0.3333, 0.1845], ["C", 0.8333, 0.6667, 0.1845], ["C", 0.8333, 0.1667, 0.1845], ["Si", 1.0, 0.5, 0.2272], ["Si", 0.1667, 0.8333, 0.2272], ["Si", 0.0, 0.0, 0.2272], ["Si", 0.1667, 0.3333, 0.2272], ["Si", 0.3333, 0.6667, 0.2272], ["Si", 0.3333, 0.1667, 0.2272], ["Si", 0.5, 0.5, 0.2272], ["Si", 0.6667, 0.8333, 0.2272], ["Si", 0.5, 1.0, 0.2272], ["Si", 0.6667, 0.3333, 0.2272], ["Si", 0.8333, 0.6667, 0.2272], ["Si", 0.8333, 0.1667, 0.2272], ["C", 0.1667, 0.6667, 0.2414], ["C", 0.3333, 0.0, 0.2414], ["C", 0.1667, 0.1667, 0.2414], ["C", 0.3333, 0.5, 0.2414], ["C", 0.5, 0.8333, 0.2414], ["C", 0.5, 0.3333, 0.2414], ["C", 0.6667, 0.6667, 0.2414], ["C", 0.8333, 0.0, 0.2414], ["C", 0.6667, 0.1667, 0.2414], ["C", 0.8333, 0.5, 0.2414], ["C", 0.0, 0.8333, 0.2414], ["C", 0.0, 0.3333, 0.2414], ["H", 0.1667, 0.6667, 0.2656], ["H", 0.3333, 0.0, 0.2656], ["H", 0.1667, 0.1667, 0.2656], ["H", 0.3333, 0.5, 0.2656], ["H", 0.5, 0.8333, 0.2656], ["H", 0.5, 0.3333, 0.2656], ["H", 0.6667, 0.6667, 0.2656], ["H", 0.8333, 0.0, 0.2656], ["H", 0.6667, 0.1667, 0.2656], ["H", 0.8333, 0.5, 0.2656], ["H", 0.0, 0.8333, 0.2656], ["H", 0.0, 0.3333, 0.2656], ["O", 0.4124, 0.5222, 0.7644], ["La", 0.9794, 0.2679, 0.6965], ["O", 0.6009, 0.6788, 0.9134], ["O", 0.7198, 0.4937, 0.8489], ["O", 0.8048, 0.1441, 0.9629], ["O", 0.985, 0.7937, 0.8366], ["Al", 0.366, 0.9962, 0.6775], ["O", 0.3196, 0.275, 0.9103], ["O", 0.866, 0.7743, 0.9105], ["O", 0.0277, 0.0147, 0.9628], ["Al", 0.18, 0.8886, 0.8295], ["O", 0.1694, 0.6912, 0.9044], ["Al", 0.6099, 0.7171, 0.7757], ["O", 0.8716, 0.5352, 0.7796], ["O", 0.1051, 0.4655, 0.7817], ["Al", 0.4964, 0.413, 0.768], ["Al", 0.4915, 0.8156, 0.6726], ["O", 0.4994, 0.9823, 0.6531], ["Al", 0.2941, 0.8498, 0.9257], ["Al", 0.772, 0.5302, 0.7463], ["Al", 0.0456, 0.0632, 0.8837], ["O", 0.2037, 0.4637, 0.7173], ["O", 0.6804, 0.7366, 0.8554], ["O", 0.7815, 0.0944, 0.7851], ["O", 0.7425, 0.9839, 0.9098], ["O", 0.9726, 0.4973, 0.6564], ["O", 0.4026, 0.3792, 0.7006], ["O", 0.1267, 0.125, 0.7067], ["O", 0.6113, 0.8541, 0.7501], ["Al", 0.6196, 0.0969, 0.7957], ["O", 0.2887, 0.5234, 0.915], ["O", 0.4791, 0.2241, 0.8659], ["O", 0.3712, 0.1705, 0.6538], ["O", 0.0342, 0.1812, 0.9101], ["La", 0.927, 0.6046, 0.8762], ["O", 0.8907, 0.9622, 0.8637], ["Al", 0.8025, 0.3654, 0.9367], ["Al", 0.8671, 0.1823, 0.9039], ["Al", 0.7034, 0.6119, 0.9338], ["O", 0.8889, 0.0694, 0.738], ["O", 0.3418, 0.1738, 0.9626], ["O", 0.8454, 0.5334, 0.7115], ["Al", 0.6392, 0.9898, 0.9417], ["O", 0.9488, 0.4942, 0.83], ["Al", 0.3019, 0.2132, 0.7195], ["O", 0.4913, 0.4981, 0.6529], ["O", 0.4894, 0.7015, 0.8075], ["O", 0.3074, 0.6369, 0.9636], ["Al", 0.5299, 0.381, 0.8449], ["Al", 0.4877, 0.3453, 0.6702], ["O", 0.6703, 0.6035, 0.7611], ["Al", 0.4968, 0.6518, 0.8454], ["Al", 0.4458, 0.7859, 0.7302], ["Al", 0.2494, 0.5181, 0.7559], ["O", 0.7006, 0.2514, 0.8166], ["O", 0.8114, 0.1861, 0.8671], ["Al", 0.7444, 0.83, 0.892], ["O", 0.8277, 0.6703, 0.6543], ["Al", 0.3761, 0.7817, 0.7997], ["O", 0.1949, 0.1774, 0.8622], ["O", 0.3209, 0.2384, 0.7589], ["Al", 0.5757, 0.1899, 0.7306], ["Al", 0.4585, 0.6707, 0.9365], ["O", 0.4301, 0.4664, 0.8563], ["Al", 0.2708, 0.3592, 0.8799], ["Al", 0.0031, 0.8615, 0.9398], ["Al", 0.8434, 0.8327, 0.8336], ["Al", 0.9832, 0.9787, 0.7246], ["Al", 0.1841, 0.1044, 0.783], ["O", 0.6533, 0.32, 0.9646], ["O", 0.0567, 0.1487, 0.7995], ["O", 0.7287, 0.1805, 0.7176], ["La", 0.5474, 0.0447, 0.8676], ["O", 0.8474, 0.704, 0.9634], ["O", 0.1644, 0.4373, 0.8644], ["O", 0.6623, 0.8319, 0.655], ["O", 0.1969, 0.7407, 0.811], ["La", 0.9694, 0.2801, 0.8277], ["O", 0.5047, 0.0189, 0.9656], ["Al", 0.2532, 0.6088, 0.8832], ["O", 0.7644, 0.4939, 0.9194], ["O", 0.0369, 0.9673, 0.7611], ["O", 0.4237, 0.8907, 0.7022], ["O", 0.787, 0.8495, 0.7971], ["O", 0.324, 0.7165, 0.7604], ["O", 0.4917, 0.9516, 0.8163], ["O", 0.4175, 0.1374, 0.707], ["O", 0.4065, 0.7286, 0.8635], ["O", 0.3471, 0.6663, 0.6537], ["O", 0.2044, 0.8734, 0.6571], ["O", 0.6647, 0.3716, 0.6573], ["Al", 0.822, 0.8262, 0.6709], ["O", 0.8528, 0.825, 0.7079], ["Al", 0.3368, 0.5034, 0.686], ["O", 0.1599, 0.837, 0.9582], ["Al", 0.7573, 0.436, 0.8134], ["O", 0.4575, 0.8389, 0.9241], ["O", 0.954, 0.3713, 0.9162], ["O", 0.9906, 0.4855, 0.9634], ["O", 0.2568, 0.0308, 0.8054], ["O", 0.1226, 0.001, 0.9122], ["Al", 0.0443, 0.5785, 0.7965], ["Al", 0.1252, 0.4604, 0.9398], ["Al", 0.9055, 0.021, 0.7784], ["O", 0.1903, 0.3696, 0.658], ["O", 0.5564, 0.3954, 0.8049], ["O", 0.1583, 0.3255, 0.9616], ["O", 0.382, 0.04, 0.9151], ["O", 0.5502, 0.0656, 0.7591], ["O", 0.2659, 0.9448, 0.8644], ["Al", 0.5016, 0.1626, 0.943], ["O", 0.6069, 0.3549, 0.7454], ["O", 0.532, 0.5359, 0.9611], ["Al", 0.3087, 0.1129, 0.8849], ["O", 0.6326, 0.8353, 0.9635], ["Al", 0.8393, 0.5243, 0.6737], ["Al", 0.7155, 0.0519, 0.7458], ["Al", 0.1765, 0.1797, 0.9374], ["O", 0.4693, 0.6819, 0.7015], ["O", 0.6651, 0.1804, 0.921], ["O", 0.843, 0.1716, 0.6553], ["O", 0.9673, 0.9773, 0.6543]]}, "structure_after_r2scan": {"lattice_angstrom": [[9.228, 5.328, 0.0], [-9.228, 5.328, 0.0], [0.0, 0.0, 44.33]], "sites_fractional": [["Si", 0.9987, 0.4999, 0.6197], ["Si", 0.1746, 0.8394, 0.6209], ["Si", 0.9963, 0.9977, 0.6188], ["Si", 0.1718, 0.3389, 0.6209], ["Si", 0.3327, 0.664, 0.6171], ["Si", 0.3373, 0.1643, 0.6172], ["Si", 0.4983, 0.5018, 0.6165], ["Si", 0.6676, 0.8355, 0.6167], ["Si", 0.5026, 0.9985, 0.6167], ["Si", 0.6671, 0.3377, 0.6183], ["Si", 0.8354, 0.668, 0.6163], ["Si", 0.8369, 0.1686, 0.6194], ["C", 0.1661, 0.6678, 0.6057], ["C", 0.3365, 0.9998, 0.6032], ["C", 0.1677, 0.1671, 0.6065], ["C", 0.333, 0.4998, 0.603], ["C", 0.5008, 0.8321, 0.603], ["C", 0.5011, 0.3352, 0.6034], ["C", 0.6681, 0.6684, 0.6037], ["C", 0.8331, 0.0014, 0.6034], ["C", 0.6686, 0.1702, 0.6053], ["C", 0.8336, 0.5006, 0.6039], ["C", 0.0045, 0.8345, 0.6048], ["C", 0.0038, 0.3361, 0.6053], ["Si", 0.166, 0.6668, 0.5623], ["Si", 0.3333, 0.9994, 0.5612], ["Si", 0.1664, 0.1669, 0.5625], ["Si", 0.3324, 0.4993, 0.5611], ["Si", 0.5002, 0.833, 0.5609], ["Si", 0.5003, 0.3334, 0.5611], ["Si", 0.6668, 0.6671, 0.561], ["Si", 0.8332, 0.0004, 0.5614], ["Si", 0.6671, 0.1678, 0.5619], ["Si", 0.8334, 0.4997, 0.5613], ["Si", 0.0016, 0.8336, 0.5619], ["Si", 0.0013, 0.3341, 0.5623], ["C", 0.1667, 0.5, 0.5473], ["C", 0.3333, 0.8333, 0.5473], ["C", 0.1667, 1.0, 0.5473], ["C", 0.3333, 0.3333, 0.5473], ["C", 0.5, 0.6667, 0.5473], ["C", 0.5, 0.1667, 0.5473], ["C", 0.6667, 0.5, 0.5473], ["C", 0.8333, 0.8333, 0.5473], ["C", 0.6667, 1.0, 0.5473], ["C", 0.8333, 0.3333, 0.5473], ["C", 0.0, 0.6667, 0.5473], ["C", 0.0, 0.1667, 0.5473], ["Si", 0.1667, 0.5, 0.5046], ["Si", 0.3333, 0.8333, 0.5046], ["Si", 0.1667, 1.0, 0.5046], ["Si", 0.3333, 0.3333, 0.5046], ["Si", 0.5, 0.6667, 0.5046], ["Si", 0.5, 0.1667, 0.5046], ["Si", 0.6667, 0.5, 0.5046], ["Si", 0.8333, 0.8333, 0.5046], ["Si", 0.6667, 1.0, 0.5046], ["Si", 0.8333, 0.3333, 0.5046], ["Si", 0.0, 0.6667, 0.5046], ["Si", 0.0, 0.1667, 0.5046], ["C", 0.1667, 0.6667, 0.4904], ["C", 0.3333, 0.0, 0.4904], ["C", 0.1667, 0.1667, 0.4904], ["C", 0.3333, 0.5, 0.4904], ["C", 0.5, 0.8333, 0.4904], ["C", 0.5, 0.3333, 0.4904], ["C", 0.6667, 0.6667, 0.4904], ["C", 0.8333, 0.0, 0.4904], ["C", 0.6667, 0.1667, 0.4904], ["C", 0.8333, 0.5, 0.4904], ["C", 0.0, 0.8333, 0.4904], ["C", 0.0, 0.3333, 0.4904], ["Si", 0.1667, 0.6667, 0.4478], ["Si", 0.3333, 0.0, 0.4478], ["Si", 0.1667, 0.1667, 0.4478], ["Si", 0.3333, 0.5, 0.4478], ["Si", 0.5, 0.8333, 0.4478], ["Si", 0.5, 0.3333, 0.4478], ["Si", 0.6667, 0.6667, 0.4478], ["Si", 0.8333, 0.0, 0.4478], ["Si", 0.6667, 0.1667, 0.4478], ["Si", 0.8333, 0.5, 0.4478], ["Si", 0.0, 0.8333, 0.4478], ["Si", 0.0, 0.3333, 0.4478], ["C", 1.0, 0.5, 0.4337], ["C", 0.1667, 0.8333, 0.4337], ["C", 0.0, 0.0, 0.4337], ["C", 0.1667, 0.3333, 0.4337], ["C", 0.3333, 0.6667, 0.4337], ["C", 0.3333, 0.1667, 0.4337], ["C", 0.5, 0.5, 0.4337], ["C", 0.6667, 0.8333, 0.4337], ["C", 0.5, 1.0, 0.4337], ["C", 0.6667, 0.3333, 0.4337], ["C", 0.8333, 0.6667, 0.4337], ["C", 0.8333, 0.1667, 0.4337], ["Si", 1.0, 0.5, 0.391], ["Si", 0.1667, 0.8333, 0.391], ["Si", 0.0, 0.0, 0.391], ["Si", 0.1667, 0.3333, 0.391], ["Si", 0.3333, 0.6667, 0.391], ["Si", 0.3333, 0.1667, 0.391], ["Si", 0.5, 0.5, 0.391], ["Si", 0.6667, 0.8333, 0.391], ["Si", 0.5, 1.0, 0.391], ["Si", 0.6667, 0.3333, 0.391], ["Si", 0.8333, 0.6667, 0.391], ["Si", 0.8333, 0.1667, 0.391], ["C", 0.1667, 0.6667, 0.3768], ["C", 0.3333, 0.0, 0.3768], ["C", 0.1667, 0.1667, 0.3768], ["C", 0.3333, 0.5, 0.3768], ["C", 0.5, 0.8333, 0.3768], ["C", 0.5, 0.3333, 0.3768], ["C", 0.6667, 0.6667, 0.3768], ["C", 0.8333, 0.0, 0.3768], ["C", 0.6667, 0.1667, 0.3768], ["C", 0.8333, 0.5, 0.3768], ["C", 0.0, 0.8333, 0.3768], ["C", 0.0, 0.3333, 0.3768], ["H", 0.1667, 0.6667, 0.3526], ["H", 0.3333, 0.0, 0.3526], ["H", 0.1667, 0.1667, 0.3526], ["H", 0.3333, 0.5, 0.3526], ["H", 0.5, 0.8333, 0.3526], ["H", 0.5, 0.3333, 0.3526], ["H", 0.6667, 0.6667, 0.3526], ["H", 0.8333, 0.0, 0.3526], ["H", 0.6667, 0.1667, 0.3526], ["H", 0.8333, 0.5, 0.3526], ["H", 0.0, 0.8333, 0.3526], ["H", 0.0, 0.3333, 0.3526], ["Si", 0.9957, 0.4957, 0.0002], ["Si", 0.1655, 0.8312, 0.9976], ["Si", 0.0018, 0.0009, 0.0], ["Si", 0.1645, 0.3305, 0.9995], ["Si", 0.3267, 0.6598, 0.0004], ["Si", 0.3333, 0.1669, 0.0], ["Si", 0.5044, 0.504, 0.9983], ["Si", 0.6601, 0.8314, 1.0], ["Si", 0.4982, 0.9995, 0.0026], ["Si", 0.6622, 0.3288, 0.0018], ["Si", 0.8338, 0.6715, 0.0007], ["Si", 0.8276, 0.1605, 0.9992], ["C", 0.1626, 0.6649, 0.0133], ["C", 0.3294, 0.9978, 0.0138], ["C", 0.1667, 0.1668, 0.0139], ["C", 0.3333, 0.4967, 0.0135], ["C", 0.4937, 0.8296, 0.0147], ["C", 0.4985, 0.3344, 0.0139], ["C", 0.6665, 0.6682, 0.0143], ["C", 0.8321, 0.9967, 0.0134], ["C", 0.6659, 0.1652, 0.0158], ["C", 0.8305, 0.4999, 0.0134], ["C", 0.0027, 0.8344, 0.0138], ["C", 0.9972, 0.3295, 0.0136], ["Si", 0.166, 0.6669, 0.0564], ["Si", 0.3318, 0.999, 0.0567], ["Si", 0.1668, 0.167, 0.0567], ["Si", 0.3337, 0.4991, 0.0564], ["Si", 0.4986, 0.8322, 0.057], ["Si", 0.4994, 0.3339, 0.0566], ["Si", 0.6664, 0.667, 0.0567], ["Si", 0.8331, 0.9992, 0.0564], ["Si", 0.667, 0.1665, 0.0574], ["Si", 0.8328, 0.5, 0.0566], ["Si", 0.001, 0.8337, 0.0566], ["Si", 0.9994, 0.3322, 0.0564], ["C", 0.1667, 0.5, 0.0709], ["C", 0.3333, 0.8333, 0.0709], ["C", 0.1667, 1.0, 0.0709], ["C", 0.3333, 0.3333, 0.0709], ["C", 0.5, 0.6667, 0.0709], ["C", 0.5, 0.1667, 0.0709], ["C", 0.6667, 0.5, 0.0709], ["C", 0.8333, 0.8333, 0.0709], ["C", 0.6667, 1.0, 0.0709], ["C", 0.8333, 0.3333, 0.0709], ["C", 0.0, 0.6667, 0.0709], ["C", 0.0, 0.1667, 0.0709], ["Si", 0.1667, 0.5, 0.1136], ["Si", 0.3333, 0.8333, 0.1136], ["Si", 0.1667, 1.0, 0.1136], ["Si", 0.3333, 0.3333, 0.1136], ["Si", 0.5, 0.6667, 0.1136], ["Si", 0.5, 0.1667, 0.1136], ["Si", 0.6667, 0.5, 0.1136], ["Si", 0.8333, 0.8333, 0.1136], ["Si", 0.6667, 1.0, 0.1136], ["Si", 0.8333, 0.3333, 0.1136], ["Si", 0.0, 0.6667, 0.1136], ["Si", 0.0, 0.1667, 0.1136], ["C", 0.1667, 0.6667, 0.1278], ["C", 0.3333, 0.0, 0.1278], ["C", 0.1667, 0.1667, 0.1278], ["C", 0.3333, 0.5, 0.1278], ["C", 0.5, 0.8333, 0.1278], ["C", 0.5, 0.3333, 0.1278], ["C", 0.6667, 0.6667, 0.1278], ["C", 0.8333, 0.0, 0.1278], ["C", 0.6667, 0.1667, 0.1278], ["C", 0.8333, 0.5, 0.1278], ["C", 0.0, 0.8333, 0.1278], ["C", 0.0, 0.3333, 0.1278], ["Si", 0.1667, 0.6667, 0.1704], ["Si", 0.3333, 0.0, 0.1704], ["Si", 0.1667, 0.1667, 0.1704], ["Si", 0.3333, 0.5, 0.1704], ["Si", 0.5, 0.8333, 0.1704], ["Si", 0.5, 0.3333, 0.1704], ["Si", 0.6667, 0.6667, 0.1704], ["Si", 0.8333, 0.0, 0.1704], ["Si", 0.6667, 0.1667, 0.1704], ["Si", 0.8333, 0.5, 0.1704], ["Si", 0.0, 0.8333, 0.1704], ["Si", 0.0, 0.3333, 0.1704], ["C", 1.0, 0.5, 0.1845], ["C", 0.1667, 0.8333, 0.1845], ["C", 0.0, 0.0, 0.1845], ["C", 0.1667, 0.3333, 0.1845], ["C", 0.3333, 0.6667, 0.1845], ["C", 0.3333, 0.1667, 0.1845], ["C", 0.5, 0.5, 0.1845], ["C", 0.6667, 0.8333, 0.1845], ["C", 0.5, 1.0, 0.1845], ["C", 0.6667, 0.3333, 0.1845], ["C", 0.8333, 0.6667, 0.1845], ["C", 0.8333, 0.1667, 0.1845], ["Si", 1.0, 0.5, 0.2272], ["Si", 0.1667, 0.8333, 0.2272], ["Si", 0.0, 0.0, 0.2272], ["Si", 0.1667, 0.3333, 0.2272], ["Si", 0.3333, 0.6667, 0.2272], ["Si", 0.3333, 0.1667, 0.2272], ["Si", 0.5, 0.5, 0.2272], ["Si", 0.6667, 0.8333, 0.2272], ["Si", 0.5, 1.0, 0.2272], ["Si", 0.6667, 0.3333, 0.2272], ["Si", 0.8333, 0.6667, 0.2272], ["Si", 0.8333, 0.1667, 0.2272], ["C", 0.1667, 0.6667, 0.2414], ["C", 0.3333, 0.0, 0.2414], ["C", 0.1667, 0.1667, 0.2414], ["C", 0.3333, 0.5, 0.2414], ["C", 0.5, 0.8333, 0.2414], ["C", 0.5, 0.3333, 0.2414], ["C", 0.6667, 0.6667, 0.2414], ["C", 0.8333, 0.0, 0.2414], ["C", 0.6667, 0.1667, 0.2414], ["C", 0.8333, 0.5, 0.2414], ["C", 0.0, 0.8333, 0.2414], ["C", 0.0, 0.3333, 0.2414], ["H", 0.1667, 0.6667, 0.2656], ["H", 0.3333, 0.0, 0.2656], ["H", 0.1667, 0.1667, 0.2656], ["H", 0.3333, 0.5, 0.2656], ["H", 0.5, 0.8333, 0.2656], ["H", 0.5, 0.3333, 0.2656], ["H", 0.6667, 0.6667, 0.2656], ["H", 0.8333, 0.0, 0.2656], ["H", 0.6667, 0.1667, 0.2656], ["H", 0.8333, 0.5, 0.2656], ["H", 0.0, 0.8333, 0.2656], ["H", 0.0, 0.3333, 0.2656], ["O", 0.3709, 0.4611, 0.7671], ["La", 0.9812, 0.25, 0.6962], ["O", 0.6028, 0.6715, 0.9137], ["O", 0.7168, 0.476, 0.8499], ["O", 0.803, 0.1415, 0.9629], ["O", 0.9864, 0.7767, 0.8384], ["Al", 0.3661, 0.9817, 0.6782], ["O", 0.3212, 0.2641, 0.9107], ["O", 0.8668, 0.7654, 0.911], ["O", 0.0278, 0.0085, 0.9628], ["Al", 0.1806, 0.8685, 0.8312], ["O", 0.1687, 0.6713, 0.9059], ["Al", 0.6295, 0.7218, 0.7776], ["O", 0.8642, 0.527, 0.7806], ["O", 0.0896, 0.4488, 0.7806], ["Al", 0.4858, 0.3896, 0.7696], ["Al", 0.4906, 0.8036, 0.6732], ["O", 0.4987, 0.9738, 0.6536], ["Al", 0.2933, 0.8373, 0.9254], ["Al", 0.7631, 0.5193, 0.747], ["Al", 0.0467, 0.0523, 0.8843], ["O", 0.1992, 0.4508, 0.7165], ["O", 0.6822, 0.7251, 0.8558], ["O", 0.7842, 0.0792, 0.7859], ["O", 0.7438, 0.9761, 0.9101], ["O", 0.9724, 0.496, 0.6563], ["O", 0.4004, 0.3639, 0.7011], ["O", 0.13, 0.1081, 0.7073], ["O", 0.6144, 0.8418, 0.7504], ["Al", 0.6203, 0.0804, 0.7963], ["O", 0.2931, 0.514, 0.9157], ["O", 0.4772, 0.2072, 0.8667], ["O", 0.372, 0.1659, 0.6537], ["O", 0.0366, 0.1718, 0.9104], ["La", 0.9222, 0.583, 0.8772], ["O", 0.8926, 0.9506, 0.8644], ["Al", 0.8003, 0.3527, 0.9374], ["Al", 0.8711, 0.1739, 0.904], ["Al", 0.7058, 0.6058, 0.9339], ["O", 0.8928, 0.0565, 0.7387], ["O", 0.3389, 0.1675, 0.9628], ["O", 0.837, 0.5277, 0.712], ["Al", 0.6374, 0.983, 0.9416], ["O", 0.9456, 0.4797, 0.8301], ["Al", 0.3057, 0.1963, 0.7199], ["O", 0.4869, 0.4887, 0.6534], ["O", 0.4944, 0.6831, 0.8067], ["O", 0.3067, 0.6336, 0.9636], ["Al", 0.5276, 0.3631, 0.8456], ["Al", 0.4882, 0.3374, 0.6704], ["O", 0.6526, 0.5859, 0.7617], ["Al", 0.4991, 0.6361, 0.8452], ["Al", 0.4462, 0.7684, 0.7308], ["Al", 0.2367, 0.4932, 0.7562], ["O", 0.7002, 0.2349, 0.8171], ["O", 0.8154, 0.1751, 0.8672], ["Al", 0.7453, 0.8213, 0.8923], ["O", 0.8272, 0.6651, 0.6545], ["Al", 0.3762, 0.7608, 0.8003], ["O", 0.1965, 0.1626, 0.8627], ["O", 0.3266, 0.2033, 0.759], ["Al", 0.5799, 0.1791, 0.7311], ["Al", 0.4605, 0.6616, 0.9372], ["O", 0.4312, 0.452, 0.8567], ["Al", 0.2724, 0.3447, 0.8801], ["Al", 0.0042, 0.8541, 0.9401], ["Al", 0.8484, 0.82, 0.835], ["Al", 0.9859, 0.9641, 0.7253], ["Al", 0.1865, 0.0841, 0.7837], ["O", 0.6498, 0.3111, 0.9647], ["O", 0.0645, 0.138, 0.7996], ["O", 0.7341, 0.1702, 0.7184], ["La", 0.5505, 0.0328, 0.8677], ["O", 0.8457, 0.6984, 0.9637], ["O", 0.1652, 0.4222, 0.8652], ["O", 0.6618, 0.8257, 0.6553], ["O", 0.1968, 0.7224, 0.8115], ["La", 0.9732, 0.2694, 0.8273], ["O", 0.5026, 0.0111, 0.9657], ["Al", 0.2565, 0.5946, 0.8835], ["O", 0.7626, 0.4834, 0.9203], ["O", 0.0365, 0.9493, 0.7619], ["O", 0.422, 0.8745, 0.703], ["O", 0.7966, 0.8405, 0.7982], ["O", 0.3261, 0.6947, 0.7611], ["O", 0.4941, 0.9318, 0.8164], ["O", 0.424, 0.1255, 0.7065], ["O", 0.4055, 0.7116, 0.8624], ["O", 0.3463, 0.6607, 0.6536], ["O", 0.2043, 0.8664, 0.6573], ["O", 0.6655, 0.3679, 0.6571], ["Al", 0.8214, 0.8195, 0.6713], ["O", 0.851, 0.8151, 0.7082], ["Al", 0.3359, 0.489, 0.6863], ["O", 0.1577, 0.8288, 0.9586], ["Al", 0.7532, 0.4193, 0.814], ["O", 0.4585, 0.8301, 0.9236], ["O", 0.9526, 0.3615, 0.9166], ["O", 0.9892, 0.4804, 0.9633], ["O", 0.2541, 0.0103, 0.8073], ["O", 0.1236, 0.9906, 0.9125], ["Al", 0.0376, 0.5659, 0.7966], ["Al", 0.1273, 0.4603, 0.9396], ["Al", 0.913, 0.0121, 0.7789], ["O", 0.1893, 0.3611, 0.6579], ["O", 0.5545, 0.3769, 0.8058], ["O", 0.1574, 0.321, 0.9616], ["O", 0.3796, 0.0279, 0.916], ["O", 0.555, 0.0538, 0.7594], ["O", 0.2673, 0.9257, 0.866], ["Al", 0.4982, 0.154, 0.9432], ["O", 0.6057, 0.3415, 0.7463], ["O", 0.5287, 0.5326, 0.9614], ["Al", 0.3069, 0.0959, 0.8855], ["O", 0.6318, 0.8304, 0.9637], ["Al", 0.8389, 0.5194, 0.6741], ["Al", 0.7195, 0.0409, 0.7463], ["Al", 0.1787, 0.1736, 0.938], ["O", 0.469, 0.667, 0.7015], ["O", 0.6615, 0.17, 0.9212], ["O", 0.8421, 0.1676, 0.6553], ["O", 0.9642, 0.9719, 0.6545]]}, "definitions": "The barrier for holes is the channel's valence edge less the insulator's, and that for electrons is the insulator's conduction edge less the channel's. By our own rule, the glass's valence edge passes over one filled level for every 20 anions, which in oxides usually puts it 0.2 to 0.7 eV under the highest, and with nitrogen can put it further. Its conduction edge passes over up to as many empty levels that are spread over fewer than ten atoms.", "run_times": ["r²SCAN and HSE06 on the channel's crystal (8 atoms): 8 s on 16 vCPUs (Intel Xeon).", "melt, quench and vibrations of the glass with PET-MAD, 6 runs (120 atoms): 2,777 to 2,895 s each on 4 vCPUs (AMD EPYC).", "r²SCAN relaxation of the glass in the DFT code, 6 runs (120 atoms): 106 to 367 s each on 16 vCPUs (AMD EPYC, Intel Xeon).", "levels of the glass in the DFT code, once with HSE06 and twice with dielectric-dependent PBE0, 6 runs (120 atoms): 172 to 497 s each on 16 vCPUs (AMD EPYC, Intel Xeon).", "melt and quench of the insulator on the channel with PET-MAD, 10 runs (290 atoms): 788 to 1,749 s each on 16 vCPUs (AMD EPYC, Intel Xeon).", "r²SCAN relaxation of the stack in the DFT code, 10 runs (386 atoms): 160 to 285 s each on 16 vCPUs (AMD EPYC, Intel Xeon)."]}